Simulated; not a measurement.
{"formula": "KGaI4", "space_group": "P2_1/c", "property": "spin–orbit splittings at the band edges", "method": {"name": "r²SCAN with spin–orbit coupling", "program": "dft", "known_error": "In our tests on 11 semiconductors with no atom heavier than tellurium, r²SCAN's split-off energies were typically 5% under the measured ones (in Carrier and Wei, arXiv:cond-mat/0403409), while its gaps are usually too narrow, and its spin splittings have had only one test against measurement (Sakano et al., arXiv:1205.3005)."}, "notes": ["The bands, and so the gap, were made self-consistent with spin–orbit coupling, with no atom moved.", "The crystal has an inversion, which with time reversal keeps every level twofold, so no band's spins are split.", "Coordinates of k are in the reciprocal axes of the conventional cell.", "The remaining notes are on the crystal's structure and ground state.", "The gap of a halide in r²SCAN+rVV10 is typically 25 to 35% too narrow, by our tests.", "With spin–orbit coupling a gap in r²SCAN+rVV10 is usually too narrow, so it needn't be nearer the real one than the gap without."], "caution": "Some of these results are doubtful; see the notes after them.", "values": {"r²SCAN_gap_without_the_coupling_eV": 2.91, "r²SCAN_gap_with_the_coupling_eV": 2.74, "valence_top_at": "Γ", "conduction_bottom_at": "zone-boundary point k = (0.5, 0, 0)", "valence_spin_splitting_meV": 0, "valence_spin_splitting_coefficient_α_eV_Å": 0, "conduction_spin_splitting_meV": 0, "conduction_spin_splitting_coefficient_α_eV_Å": 0}, "structure": {"cell": {"a": 8.053, "b": 7.803, "c": 16.067, "beta": 96.56}, "sites": [["K", "4e", 0.2403, -0.0055, 0.1419], ["Ga", "4e", 0.2578, 0.6393, 0.3613], ["I", "4e", 0.0798, 0.7335, 0.9689], ["I", "4e", 0.0758, 0.6026, 0.2202], ["I", "4e", 0.3626, 0.1567, 0.912], ["I", "4e", 0.4933, 0.6484, 0.8398]], "relaxed_in": "r²SCAN+rVV10", "starting_structure": "a measured one from the Crystallography Open Database"}, "ground_state": {"method": "r²SCAN+rVV10", "program": "dft", "energy_above_hull_meV_per_atom": 0, "magnetic_order": "none"}, "notes_on_the_results": {"notes": ["Without the coupling, the valence edge at Γ has three levels within 163 meV. With it, the second pair of levels there lies 114 meV lower than the first, and the third 224 meV lower. The closest fit to one threefold level has a split-off energy of 128 meV. That doesn't count as a value, since without the coupling another level lies only 170 meV beyond them, and may be among those pairs.", "Without the coupling, the conduction edge isn't a threefold level that lies clear of the other bands, so it gets no split-off energy.", "The remaining notes are on the crystal's structure and ground state.", "The ground state's band edges weren't searched for again with spin–orbit coupling, so its gap with that may be too wide."]}, "run_times": {"this_property": ["r²SCAN single point (24 atoms, 12 k-points): 32 s on 4 vCPUs (AMD EPYC).", "r²SCAN single point (24 atoms, 40 k-points): 22 s on 16 vCPUs (AMD EPYC).", "r²SCAN single point with band energies, 3 runs (24 atoms, 12 k-points): from 23 s (bands at 11 k-points) to 35 s (bands at 44 k-points) on 16 vCPUs, summing to 82 s.", "r²SCAN+SOC single point with band energies (24 atoms, 12 k-points, with a search for the band edges over many further k-points): 43 s on 16 vCPUs (AMD EPYC).", "Together these used 41 vCPU-minutes."]}}